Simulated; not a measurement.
{"formula": "GaCr2Te4", "space_group": "Fd-3m", "property": "plasma frequency and Fermi velocity", "method": {"name": "r²SCAN+rVV10", "program": "The DFT code and BoltzTraP2 26.3.1", "known_error": "In our tests on 28 metals, its plasma frequencies missed the measured ones by 13% in the median and were mostly too high, most of all in the magnets Fe and FeSn, at 1.7 and 2.6 times the measured."}, "notes": ["BoltzTraP2 interpolated the bands from 72 irreducible k-points. The sums over the Fermi surface are at 300 K, without spin–orbit coupling. The plasma frequency is Drude's, unscreened. All electrons are taken to have one mean free path λ, which isn't calculated. Correlations that make electrons heavier are left out.", "These are the figures of the magnetic order that is given, and can change much with that order.", "The remaining notes are on the crystal's structure and ground state.", "r²SCAN+rVV10 can give a metal moments that are too large, or that the real one lacks, and can choose the wrong order."], "values": {"plasma_frequency_eV": 2.24, "rms_fermi_velocity_1e5_m_per_s": 4.24, "resistivity_times_mean_free_path_1e-16_ohm_m2": 44.6, "spin_polarisation_of_current_percent": 19}, "structure": {"origin_choice": 2, "cell": {"a": 11.475}, "sites": [["Ga", "8a", 0.125, 0.125, 0.125], ["Cr", "16d", 0.5, 0.5, 0.5], ["Te", "32e", 0.2599, 0.2599, 0.2599]], "relaxed_in": "r²SCAN+rVV10", "starting_structure": "a calculated one from the Alexandria database"}, "ground_state": {"method": "r²SCAN+rVV10", "program": "dft", "energy_above_hull_meV_per_atom": 31, "magnetic_order": "ferromagnetic"}, "notes_on_the_results": {"notes": ["The mean plasma frequency is 1.73 eV for the majority spin and 1.42 eV for the minority spin, which add in squares. In these sums the two spins have 0.24 and 0.05 states per eV and atom, with root-mean-square velocities of 3.58 and 6.69 × 10⁵ m/s. With one relaxation time, the current's spin polarisation is 19%, in favour of the majority spin."]}, "run_times": {"this_property": ["r²SCAN+rVV10 single point with band energies, 5 runs (14 atoms, 6×6×6 k-mesh, spin-polarised): from 17 s (bands at 16 k-points) to 89 s (bands at 320 k-points) on 16 vCPUs, summing to 3.8 min.", "BoltzTraP2, band interpolation and Boltzmann transport, 3 runs (14 atoms, 8 bands): from 4 s (16 irreducible k-points) to 4 s (72 irreducible k-points) on 4 vCPUs (Intel Xeon), summing to 12 s.", "Together these used 61 vCPU-minutes."]}}